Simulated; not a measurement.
{"formula": "Li3BS3", "space_group": "Pnma", "property": "point defect", "of": {"defect": "Mg on Li's site", "site": ["Li", "4c", 0.0045, 0.25, 0.0479]}, "method": {"name": "r²SCAN supercell at one k-point, searched from several starting structures in PBEsol, corrected for its size, and set against HSE06's band edges", "program": "VASP 6.6.1, with our DFT code for the band edges and the permittivity, and pydefect 0.10.1 for the correction"}, "notes": ["The remaining notes are on the crystal's structure and ground state.", "The gap in r²SCAN is typically 20 to 30% too narrow, by our tests."], "caution": "Some of these results are doubtful; see the notes after them.", "structure": {"cell": {"a": 8.117, "b": 10.099, "c": 6.164}, "sites": [["Li", "4c", 0.0045, 0.25, 0.0479], ["Li", "8d", 0.17, 0.5095, 0.6039], ["B", "4c", 0.3809, 0.25, 0.8824], ["S", "4c", 0.2976, 0.25, 0.1584], ["S", "8d", 0.078, 0.5939, 0.2417]], "relaxed_in": "r²SCAN", "starting_structure": "a measured one from the Crystallography Open Database"}, "values": {"host_band_gap_eV": 4.13, "stable_charges": [1, 0], "further_charges_may_be_stable": true, "transition_levels": [{"charges": "+1/0", "above_valence_band_eV": null, "below_conduction_band_eV": null}], "formation_energy_with_fermi_level_at_valence_band_top_eV": {"+1": -1.09, "0": null}, "formation_energy_with_fermi_level_in_mid_gap_eV": 0.97, "growth_for_these_energies": {"favours_the_defect": "most", "chemical_potentials_from_elements_at_0_K_eV": {"Mg": -2.57, "Li": -1.87}, "in_equilibrium_with": ["solid Li₂S from the Materials Project", "solid MgS from the Materials Project", "solid Li₄B₉S₉ (structure by analogy)"]}, "unpaired_electrons": {"+1": 0, "0": 1}}, "ground_state": {"method": "r²SCAN", "program": "our DFT code", "energy_above_hull_meV_per_atom": 0, "magnetic_order": "none"}, "notes_on_the_results": {"notes": ["Charges from +1 to −3 were calculated, in a supercell of 56 atoms whose images lie 10.2 Å apart. There, at one mean-value k-point, away from Γ, VASP relaxed 20 defect structures with PBEsol, and then, with r²SCAN, the best at each charge that the defect held. A relaxation stops, often at its first step in the second functional, once it is predicted to gain under 4 meV more in the first or 8 meV in the second, and that gain is counted. One that runs out of steps may have up to 50 meV left. The size correction (after Kumagai and Oba) uses a static permittivity of 5.4 to 7.3 by axis. Of two sites it is on the one that is lowest at a charge of +1, by 0.03 eV in PBEsol. Its other charges were started only there, and on another site its levels may differ.", "Aligned by the mean electrostatic potential, HSE06's valence-band top lies 0.46 eV below r²SCAN's, and its conduction-band bottom 0.18 eV above r²SCAN's, whose gap is 3.49 eV with the supercell's settings. Unless it is said below, a deep level stays put while those edges move, so its depth changes by that edge's shift.", "It isn't known whether the defect can turn negative.", "At a charge of +1, it has 4 S at 2.45 to 2.48 Å and 1 B at 2.87 Å, where Li had 4 S at 2.47 Å and 1 B at 2.84 Å. At a charge of 0 the defect has the localised electron. 46% of its orbital is on one B, with 35% in all on three S nearby. The B's 3 bonds to S, of 1.81 to 1.86 Å, lengthen by 0.07 Å. The B moves 0.35 Å out of the plane of those three.", "The following capture's numbers are only for information, and aren't settled, since the energy of one of its two charges isn't. At a charge of 0 the defect can capture a hole from the valence-band top, which frees 2.83 eV. The atoms then move, by 3.0 amu^½ Å in mass-weighted distance, and give 1.33 eV to phonons, so the emission peaks at 1.50 eV. Of that relaxation, 0.23 eV is the correction for the cell's size, mostly for the ions' polarisation beyond it. The motion and its forces are only those within the cell. By the forces that set off that motion, the phonons' mean energy is 57 meV, and so the Huang–Rhys factor is 23. That makes the band 0.65 eV wide at half its height in the cold, and 0.73 eV at 300 K. The two states' parabolas cross 0.42 eV up, which is the classical barrier to capture without light. Any error in HSE06's gap passes into these energies.", "These further numbers aren't settled. A state at a charge of −1 isn't counted, since this method can't put a further, loosely held electron on the same footing as the trapped first one. If it is counted, then by r²SCAN's own states, at +1, 0, −1 and −2, without the trapped one, (0/−1) lies 0.08 eV below the conduction-band bottom.", "At a charge of 0 the electron is loosely trapped. In our tests such ones came out up to 1.1 eV deeper than in HSE06, so that charge's energy and levels aren't settled.", "These numbers aren't settled, and are only for information. With the Fermi level at the valence-band top, the formation energy came out at 1.74 eV at a charge of 0. A localised carrier's energy is from an orbital of the distorted cell without it, and moves with its band edge from r²SCAN to HSE06. Counted from the valence-band top, the runs put the level (+1/0) at 2.83 eV.", "With the Fermi level less than 1.09 eV above the valence-band top its energy is below zero, so it would form until it had pushed the Fermi level back.", "Only the nearest neighbours are listed, so longer bonds may be left out. HSE06 often makes so wide a gap too narrow, by a few tenths of an eV or, in the widest, by over 2 eV, so levels may lie further from one edge or both than is given, and one just inside the true gap may be missed. The edges' error also passes into the formation energies of charged states, and of those with a shallow or localised carrier.", "The remaining notes are on the crystal's structure and ground state.", "Only estimates put some other structures of this formula higher, so one may still be lower. They rest partly on a stored DFT result in ABINIT's r²SCAN, shifted by a fit to the scale of our DFT code's r²SCAN, and partly on a structure that a learned potential relaxed, and DFT didn't."], "on_the_method": {"known_error": "Twenty donors' levels were 0.15 eV from measured ones on average, but the seven deeper than 0.1 eV were 0.4 off and the worst 1.4; formation energies were 0.5 eV off for Schottky and Frenkel pairs, nearly all in halides, and a like calculation of neutral oxygen vacancies was 0.8 eV off."}}, "run_times": {"this_property": ["Our DFT code, r²SCAN single point (28 atoms, 24 k-points): 9 s on 4 vCPUs (AMD EPYC).", "Our DFT code, HSE06 single point with band energies (28 atoms, 12 k-points, bands at 4 k-points): 93 s on 16 vCPUs (AMD EPYC).", "Our DFT code, r²SCAN single point with band energies (28 atoms, 54 k-points, bands at 4 k-points): 5 s on 16 vCPUs (AMD EPYC).", "Our DFT code, r²SCAN DFPT Γ-point phonons, permittivity and Born charges with their ground state (28 atoms, 24 k-points, further k-points of its own for the field's response): 48 s on 16 vCPUs (AMD EPYC).", "pydefect, finite-size charge corrections, 28 runs: 2 to 8 s each on 4 vCPUs (AMD EPYC), summing to 2.2 min.", "Its runs, timed or not, include those on the perfect crystal, and any on an element, but not those behind its hull of competing phases."]}}